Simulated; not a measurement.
{"formula": "MgCo6P4", "space_group": "P-6m2", "property": "relaxed structure and formation energy", "method": {"name": "r²SCAN", "program": "dft", "known_error": "On magnetic metals in our tests, it missed measured formation enthalpies by 0.08 eV per atom and volumes by 2% on average. Its competing phases and elements may have used any of our builds. Put on one zero, their energies agreed within 0.13 meV per atom in nine of ten, but about one magnetic run in fifty ended in another state."}, "notes": ["A learned potential took the relaxation's first steps, and DFT finished it. No distortion of lower symmetry was looked for, except any that an order of spins or orbitals brings, so the crystal may be unstable against one.", "The hull is built from a list of measured and predicted phases of these elements, in the same method. Most of those were relaxed by a learned potential and then loosely by DFT, which in a few left the potential's cell as it was.", "In our tests the cohesive energies of 22 transition metals missed by 0.4 eV per atom on average, and a compound carries its elements' errors in proportion.", "The states at the Fermi level are averaged over about 0.1 eV.", "A label such as Co1 counts that element's sites, in the structure's order.", "The formation energy is relative to hcp Mg, ferromagnetic fcc Co (lower in r²SCAN than its usual form) and black P (measured enthalpies usually start from red P or else from white P, which lies higher).", "Our list of phases has no other structure of this formula, so none was compared.", "r²SCAN puts the magnetic metals Cr, Fe and Co too low in energy beside many of their compounds, so one that has been made can seem unstable, most of all where that element is among its competing phases. In our tests, the formation energies of CoSb, Co₂P, Zr₂Co, HfCo₂, FeGe, FeSi and Cr₃Si lay about 0.1 to 0.2 eV per atom above measured ones, but those of Pt's alloys with Cr or Fe (CrPt₃, FePt, FePt₃ and Fe₃Pt) lay about as far below."], "caution": "Some of these results are doubtful; see the notes after them.", "structure": {"cell": {"a": 6.501, "c": 3.355}, "sites": [["Mg", "1a", 0, 0, 0], ["Co", "3j", 0.5353, 0.4647, 0], ["Co", "3k", 0.1995, 0.8005, 0.5], ["P", "1c", "1/3", "2/3", 0], ["P", "3k", 0.8148, 0.1852, 0.5]], "relaxed_in": "r²SCAN", "before_relaxation": {"source": "a measured one from the Crystallography Open Database", "space_group": "P-6m2", "cell": {"a": 6.609, "c": 3.38}, "sites": [["Mg", "1a", 0, 0, 0], ["Co", "3j", 0.5355, 0.4645, 0], ["Co", "3k", 0.1996, 0.8004, 0.5], ["P", "1c", "1/3", "2/3", 0], ["P", "3k", 0.8151, 0.1849, 0.5]]}}, "values": {"formation_energy_eV_per_atom": -0.538, "energy_above_hull_meV_per_atom": 0, "cohesive_energy_eV_per_atom": 4.5, "band_gap_eV": 0.0, "states_at_fermi_level_per_eV_per_atom": 0.4, "unenhanced_sommerfeld_coefficient_mJ_per_K2_per_mol_of_atoms": 0.94, "density_g_per_cm3": 6.78, "volume_Å3_per_atom": 11.16, "magnetic_order": "ferromagnetic", "kind_of_order_is_decided_in_this_method": false, "net_moment_μB_per_formula_unit": 1.99, "dimensions_of_bonding": 3, "is_polar": false, "nearest_neighbours_Å": {"Co–P": 2.17, "Mg–P": 2.68}, "neighbours": {"Mg": "6 P at 2.68 Å and 6 Co at 2.80 Å [MgP₆ trigonal prism]", "Co1": "5 P (1 at 2.27 and 4 at 2.31 Å) and 6 Co (2 at 2.56 and 4 at 2.61 Å)", "Co2": "4 P (2 at 2.17 and 2 at 2.25 Å), 6 Co at 2.61 Å and 2 Mg at 2.80 Å [CoP₄ tetrahedron, angles 96 to 113°]", "P1": "9 Co (6 at 2.25 and 3 at 2.27 Å)", "P2": "6 Co (2 at 2.17 and 4 at 2.31 Å) and 2 Mg at 2.68 Å"}, "shortest_distances_of_other_pairs_Å": {"Mg–Mg": 3.35}, "lowest_mixture_of_other_formulas": [{"formula": "Mg2Co12P7", "space_group": "P-6", "share_of_atoms": 0.804, "formation_energy_eV_per_atom": -0.528, "structure_is_from": "the Materials Project"}, {"formula": "CoP", "space_group": "Pnma", "share_of_atoms": 0.172, "formation_energy_eV_per_atom": -0.505, "structure_is_from": "the Materials Project"}, {"formula": "Mg3P2", "space_group": "Ia-3", "share_of_atoms": 0.024, "formation_energy_eV_per_atom": -0.824, "structure_is_from": "the Materials Project"}], "energy_above_that_mixture_meV_per_atom": -7}, "measured": ["Measured at an unlisted temperature: a = 6.609 Å and c = 3.380 Å (Hellmann and Mewis, Zeitschrift für anorganische und allgemeine Chemie 627, 1357, 2001; COD 1531398). The relaxed volume is 4.0% smaller. In the measured cell, the relaxed fractional coordinates put every atom within 0.01 Å of its measured place.", "Measured: volume 11.62 Å³/atom (diffraction)."], "notes_on_the_results": {"notes": ["Through its 6 P, Mg shares faces with 2 Mg, edges with 12 Co, and corners with 12 Co. Through its 5 P, Co1 shares edges with 2 Mg and 8 Co, and corners with 4 Mg and 12 Co (Co–P–Co 120 to 133°). Through its 4 P, Co2 shares edges with 2 Mg and 6 Co, and corners with 14 Co (Co–P–Co 96 to 141°).", "The relaxed crystal is itself among the listed phases, one from the Materials Project, and the Materials Project or the COD lists a sample in its space group.", "The magnetic order is undecided, since the lowest states are too close to rank with confidence. DFT often gives a metal weak moments that the real one lacks, so this one's may not be real."]}, "run_times": {"relaxation_and_ground_state": ["r²SCAN single point, 10 runs: from 16 s (11 atoms, 112 k-points, spin-polarised) to 4.8 min (22 atoms, 480 k-points, spin-polarised) on 4 vCPUs, summing to 11 min.", "r²SCAN single point, 2 runs (spin-polarised): 14 s (22 atoms, 6×6×6 k-mesh, light settings) and 19 s (11 atoms, 960 k-points) on 16 vCPUs.", "r²SCAN relaxation (11 atoms, 396 k-points, spin-polarised, 6 steps): 56 s on 4 vCPUs (Intel Xeon).", "r²SCAN relaxation (22 atoms, 480 k-points, spin-polarised, 4 steps): 6 s on one H100 GPU.", "r²SCAN single point, 3 runs (spin-polarised, light settings): from 2.4 min (22 atoms, 6×6×6 k-mesh) to 3.0 min (11 atoms, 432 k-points) on 16 vCPUs (Intel Xeon), summing to 7.8 min.", "r²SCAN single point, 3 runs (11 atoms, 432 k-points, spin-polarised, light settings): 2.2 to 7.1 min each on 4 vCPUs, summing to 12 min.", "r²SCAN single point (11 atoms, 432 k-points, spin-polarised, light settings): 11 s on one H100 GPU.", "r²SCAN single point with band energies (11 atoms, 960 k-points, bands at 162 k-points, spin-polarised): 91 s on 4 vCPUs (Intel Xeon 6975P-C).", "Together these used 3.9 vCPU-hours and 17 s of an H100."]}}